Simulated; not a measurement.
{"formula": "NaScPo2", "space_group": "R-3m", "property": "relaxed structure and formation energy", "method": {"name": "r²SCAN+rVV10", "program": "our DFT code", "known_error": "On compounds with a large volume per atom in our tests, it missed measured formation enthalpies by 0.06 eV per atom and volumes by 1.7% on average."}, "notes": ["A learned potential took the relaxation's first steps, and DFT finished it. No distortion of lower symmetry was looked for, except any that an order of spins or orbitals brings, so the crystal may be unstable against one.", "The hull is built from a list of measured and predicted phases of these elements, in the same method. Most of those were relaxed by a learned potential and then loosely by DFT, which in a few left the potential's cell as it was.", "In our tests the cohesive energies of 22 transition metals missed by 0.4 eV per atom on average, and a compound carries its elements' errors in proportion.", "Without spin–orbit coupling, which lowers free atoms of Tl, Pb, Bi and Po, the cohesive energy is too high.", "The density takes Po's mass number as 209.", "Our list of phases has no other structure of this formula, so none was compared.", "Nearly all the compounds of Po from which the hull is built are copies of like elements' compounds, so a missing competing phase is likelier than usual.", "Polonium has no stable isotope, so this crystal is radioactive.", "Without spin–orbit coupling, the gap in r²SCAN+rVV10 of a compound of Pb, Bi or Po can be far wider than the real one, as it is in PbTe and Bi₂Te₃.", "With spin–orbit coupling a gap in r²SCAN+rVV10 is usually too narrow, so it needn't be nearer the real one than the gap without."], "structure": {"cell": {"a": 4.321, "c": 22.802}, "sites": [["Na", "3a", 0, 0, 0], ["Sc", "3b", 0, 0, 0.5], ["Po", "6c", 0, 0, 0.2416]], "relaxed_in": "r²SCAN+rVV10", "before_relaxation": {"source": "a guess, made by putting other elements into another crystal's structure, with its cell estimated from like compounds, by learned potentials and a fit to DFT's volumes", "space_group": "R-3m", "cell": {"a": 4.341, "c": 22.899}, "sites": [["Na", "3a", 0, 0, 0], ["Sc", "3b", 0, 0, 0.5], ["Po", "6c", 0, 0, 0.2416]]}}, "values": {"formation_energy_eV_per_atom": -1.123, "energy_above_hull_meV_per_atom": 0, "cohesive_energy_eV_per_atom": 3.68, "band_gap_eV": 0.74, "gap_is_direct": false, "least_direct_gap_eV": 1.25, "density_g_per_cm3": 6.57, "volume_Å3_per_atom": 30.72, "magnetic_order": "none", "formation_energy_with_spin_orbit_eV_per_atom": -1.021, "band_gap_with_spin_orbit_eV": 0.0, "states_at_fermi_level_with_spin_orbit_per_eV_per_atom": null, "dimensions_of_bonding": 3, "is_polar": false, "nearest_neighbours_Å": {"Sc–Po": 3.02, "Na–Po": 3.25}, "neighbours": {"Na": "6 Po at 3.25 Å [octahedron, angles 83 to 97°]", "Sc": "6 Po at 3.02 Å [octahedron]", "Po": "3 Sc at 3.02 Å and 3 Na at 3.25 Å"}, "lowest_mixture_of_other_formulas": [{"formula": "Sc2Po3", "space_group": "P-1", "share_of_atoms": 0.625, "formation_energy_eV_per_atom": -1.115, "structure_is_by_analogy": true}, {"formula": "Na2Po", "space_group": "Fm-3m", "share_of_atoms": 0.375, "formation_energy_eV_per_atom": -0.943, "structure_is_by_analogy": true}], "energy_above_that_mixture_meV_per_atom": -73}, "notes_on_the_results": {"notes": ["The values with spin–orbit coupling rest on a further run, with no atom moved. All the others leave it out. In our tests on six compounds, our DFT code and VASP differed by 0.01 eV per atom on average in the coupling's effect on the formation energy. The states vary steeply with energy near the Fermi level, so their average can be far from the density at that level itself.", "The formation energy is relative to bcc Na, hcp Sc (ferromagnetic in r²SCAN+rVV10, unlike the real metal; the moments lower that metal by about 40 meV per Sc atom) and simple cubic Po.", "The relaxed crystal is itself among the listed phases, one built by analogy with a form of NaScS₂.", "No moments survive from a start with parallel spins.", "The band gap is indirect, from Γ to the zone-boundary point k = (0, 0.5, 1). The least direct gap lies at Γ. Here k is in the reciprocal axes of the conventional cell.", "With spin–orbit coupling it has no gap, as the valence and conduction bands overlap by at least 0.06 eV."]}, "run_times": {"relaxation_and_ground_state": ["The learned potential PET-MAD, first guess at the structure, which DFT may not use (4 atoms): 11 s on 4 vCPUs (Intel Xeon).", "Our DFT code, r²SCAN+rVV10 single point, 3 runs (4 atoms): from 9 s (108 k-points) to 28 s (81 k-points, spin-polarised) on 4 vCPUs (Intel Xeon), summing to 53 s.", "Our DFT code, r²SCAN+rVV10 relaxation (4 atoms, 196 k-points, 6 steps): 46 s on 4 vCPUs (Intel Xeon).", "Our DFT code, r²SCAN+rVV10 single point with band energies, 2 runs (4 atoms, 196 k-points): 11 s (bands at 32 k-points) and 20 s (bands at 150 k-points) on 4 vCPUs (Intel Xeon).", "Our DFT code, r²SCAN+rVV10+SOC single point with band energies (4 atoms, 108 k-points, bands at 10 k-points): 59 s on 4 vCPUs (Intel Xeon).", "Our DFT code, r²SCAN+rVV10+SOC single point with density of states (4 atoms, 1,323 k-points): 73 s on 16 vCPUs (Intel Xeon).", "Together these used 33 vCPU-minutes."]}}